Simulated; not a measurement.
{"formula": "La5Ir2", "space_group": "C2/c", "property": "orbital make-up of the electronic states", "method": {"name": "r²SCAN, with Löwdin's projections of the states", "program": "our DFT code", "known_error": "In our tests on 61 crystals, our DFT code and VASP agreed within 0.05 eV on a centre and 1 point on a share nine times in ten, but another choice of orbitals often changes a share by 10 to 60% of itself, and typically moves a centre by 0.1 eV, or by 0.3 for an early metal's d and 0.7 for a metal's p."}, "notes": ["Our DFT code projects the states on free atoms' orbitals, made orthogonal by Löwdin's method, and our own script averages over energy, so counts and shares are approximate.", "A shell's centre is the mean energy of the middle 80% of its filled states, over all its element's atoms, and its marks are the means around their 10% and 90% points. Its count includes its share of the bonds, so a formally empty shell has one too.", "Energies are from the Fermi level, and states are counted down to −12 eV, or −17 for La 5d. A shell may have gaps between its marks, so its centre is a mean and needn't be a level. Weight in a distant band can pull a mark far out, and the centre too.", "Densities of states are of both spins, and are converged to about 5%, except beside narrow peaks and in dips. Those at the Fermi level are averaged over about 0.1 eV, so beside a steep edge they take in its tail.", "The rest of the states lies in shells that aren't named, such as most elements' outer s, or in no orbital, as between the atoms. Most metals' empty p shells aren't projected on, so their neighbours' counts and shares take in part of that weight.", "The d shell of La is wide enough to take in part of the neighbours' states, so its weight in the filled states and at the Fermi level can be too high.", "The f shell of La is empty in the free atom, so its count is mixed in from other states, and its weight in the filled states and at the Fermi level depends much on the projection.", "These states are calculated without spin–orbit coupling, which would split Ir 5d."], "caution": "The crystal's structure or ground state is in some doubt; see the notes after the results.", "structure": {"cell": {"a": 17.014, "b": 6.845, "c": 7.393, "beta": 94.97}, "sites": [["La", "4e", 0, 0.0736, 0.25], ["La", "8f", 0.0912, 0.3935, 0.9095], ["La", "8f", 0.2157, 0.064, 0.3294], ["Ir", "8f", 0.1126, 0.2097, 0.5812]], "relaxed_in": "r²SCAN", "starting_structure": "a calculated one from the Materials Project"}, "values": {"filled_shells": {"La 5d": {"electrons_per_atom": 2.2, "centre_eV": -1.78, "lower_mark_eV": -3.5, "upper_mark_eV": -0.2}, "La 4f": {"electrons_per_atom": 0.2, "centre_eV": -1.88, "lower_mark_eV": -3.2, "upper_mark_eV": -0.2}, "Ir 5d": {"electrons_per_atom": 7.9, "centre_eV": -2.72, "lower_mark_eV": -3.2, "upper_mark_eV": -2.1}}, "states_at_the_fermi_level_per_eV_per_atom": 1.02, "mean_states_per_eV_per_atom_in_ranges_from_the_fermi_level": {"−1.5 to 0 eV": 0.81, "−0.3 to 0 eV": 1.01, "0 to 0.3 eV": 1.03, "0 to 1.5 eV": 1.28}, "shares_at_the_fermi_level_percent": {"La 5d": 70, "Ir 5d": 7, "La 4f": 7, "the rest": 16}, "states_at_the_fermi_level_per_eV_per_atom_of_its_element": {"La 5d": 1.0, "La 4f": 0.1, "Ir 5d": 0.26}}, "ground_state": {"method": "r²SCAN", "program": "our DFT code", "energy_above_hull_meV_per_atom": 0, "magnetic_order": "ferromagnetic", "kind_of_order_is_decided_in_this_method": false}, "notes_on_the_results": {"notes": ["Within 1.5 eV of the Fermi level the density of states, per eV and atom and averaged over about 0.1 eV, is highest (1.84) at the upper end of that range. Within 1.5 eV of the Fermi level it is lowest (0.39) at the lower end of that range.", "The remaining notes are on the crystal's structure and ground state.", "The magnetic order is undecided, since the lowest states are too close to rank with confidence. DFT often gives a metal weak moments that the real one lacks, so this one's may not be real."]}, "run_times": {"this_property": ["Our DFT code, r²SCAN single point with density of states (14 atoms, 180 k-points, 1,089-point k-mesh for the density of states, spin-polarised): 3.8 min on 16 vCPUs (AMD EPYC)."]}}